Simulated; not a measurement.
{"series": "The Ta–Te system: Hall coefficients", "what_changes": "the structure, and the share of Te where the formulas differ", "about": "These values are gathered from the members' own records, and the series may have further members that aren't given here. A pair of members is compared in the methods that have both. The methods disagree on it if two put it in opposite orders, each by more than any stated margin, and it's otherwise too close to tell if one is within that margin. Signs are counted likewise. A percentage is null where the mean size is within the margin. Agreement between methods doesn't show that they're right.", "quantities": [{"quantity": "the mean weak-field Hall coefficient at 295 K, for equal mean free paths, in 1e-10 m³/C", "methods_and_checks": ["Plane-wave PAW DFT, on perfect crystals at zero pressure, some of which may really be disordered, or stable only at another pressure or temperature. The main method is r²SCAN. Every method takes the main one's 0 K lattice. The transport is semiclassical, and the scattering isn't calculated: all states are assumed to have equal paths. The mean is a third of the Hall tensor's trace, and is negative for electrons. Our Hall coefficients missed their lab check, which was fixed beforehand for equal paths. In 15 nonmagnetic compounds at room temperature, two of them silicides and none an aluminide, the main method's differed from the measured ones by a median 59%, with one sign wrong, and 5 of 14 elements' signs were wrong too. For equal times the compounds' differed by 57%, with no sign wrong. With the phonons' own scattering they differed by 39%, with no sign wrong, in the 14 that gave a value. Most of the measurements are of films or were read off figures, and three doubtful ones were left out. Other studies of three of our worst misses, which we looked for only afterwards, differ from those used by up to tenfold and lie nearer to ours, so these figures may overstate our errors up to twofold."], "members": [{"member": "Ta2Te3 (C2/m)", "note": "Dispersion may matter to its structure, and was left out, so any weakly bound layers or chains may lie too far apart. In r²SCAN its ρλ differs 2.3-fold between directions, so a polycrystal's Hall coefficient can lie far from this mean.", "r²SCAN": -12.0, "PBEsol": -11.7, "LAK": -12.8, "HSE06": -11.5, "r²SCAN with spin–orbit coupling": -16.8}, {"member": "TaTe2 (C2/m)", "note": "Dispersion may matter to its structure, and was left out, so any weakly bound layers or chains may lie too far apart. In HSE06 the program warned of a possible lower state, with a gap or unpaired spins, though true metals can get that warning too. None was searched for. In r²SCAN its bands' parts of the mean Hall coefficient for equal paths nearly cancel, so unequal scattering could change even its sign. In r²SCAN its ρλ differs 4.9-fold between directions, so a polycrystal's Hall coefficient can lie far from this mean.", "r²SCAN": -5.07, "PBEsol": -3.68, "LAK": -6.36, "HSE06": -6.7, "r²SCAN with spin–orbit coupling": 0.205}, {"member": "TaTe4 (P4/mcc)", "note": "Dispersion may matter to its structure, and was left out, so any weakly bound layers or chains may lie too far apart. In r²SCAN its ρλ differs 3-fold between directions, so a polycrystal's Hall coefficient can lie far from this mean.", "r²SCAN": -13.6, "PBEsol": -14.1, "LAK": -13.1, "HSE06": -13.9, "r²SCAN with spin–orbit coupling": -14.6}], "agreement": {"margin": 0.05, "all methods": {"on_each_member's_sign": {"agree": 2, "disagree": 1}, "on_each_pair's_order": {"agree": 2, "disagree": 1}}, "PBEsol against r²SCAN": {"on_each_member's_sign": {"agree": 3, "disagree": 0}, "on_each_pair's_order": {"agree": 3, "disagree": 0}, "mean_difference": 0.397, "mean_absolute_difference_as_percent_of_the_mean_size": 7.1, "mean_absolute_difference_in_changes_between_members_as_percent_of_their_mean_size": 22.2}, "LAK against r²SCAN": {"on_each_member's_sign": {"agree": 3, "disagree": 0}, "on_each_pair's_order": {"agree": 3, "disagree": 0}, "mean_difference": -0.53, "mean_absolute_difference_as_percent_of_the_mean_size": 8.4, "mean_absolute_difference_in_changes_between_members_as_percent_of_their_mean_size": 21.0}, "HSE06 against r²SCAN": {"on_each_member's_sign": {"agree": 3, "disagree": 0}, "on_each_pair's_order": {"agree": 3, "disagree": 0}, "mean_difference": -0.477, "mean_absolute_difference_as_percent_of_the_mean_size": 7.9, "mean_absolute_difference_in_changes_between_members_as_percent_of_their_mean_size": 25.0}, "r²SCAN with spin–orbit coupling against r²SCAN": {"on_each_member's_sign": {"agree": 2, "disagree": 1}, "on_each_pair's_order": {"agree": 2, "disagree": 1}, "mean_difference": -0.175, "mean_absolute_difference_as_percent_of_the_mean_size": 36.1, "mean_absolute_difference_in_changes_between_members_as_percent_of_their_mean_size": 118.1}}}, {"quantity": "the mean weak-field Hall coefficient at 295 K, for equal relaxation times, in 1e-10 m³/C", "methods_and_checks": ["Plane-wave PAW DFT, on perfect crystals at zero pressure, some of which may really be disordered, or stable only at another pressure or temperature. The main method is r²SCAN. Every method takes the main one's 0 K lattice. The transport is semiclassical, and the scattering isn't calculated: all states are assumed to have equal times. The mean is a third of the Hall tensor's trace, and is negative for electrons. Our Hall coefficients missed their lab check, which was fixed beforehand for equal paths. In 15 nonmagnetic compounds at room temperature, two of them silicides and none an aluminide, the main method's differed from the measured ones by a median 59%, with one sign wrong, and 5 of 14 elements' signs were wrong too. For equal times the compounds' differed by 57%, with no sign wrong. With the phonons' own scattering they differed by 39%, with no sign wrong, in the 14 that gave a value. Most of the measurements are of films or were read off figures, and three doubtful ones were left out. Other studies of three of our worst misses, which we looked for only afterwards, differ from those used by up to tenfold and lie nearer to ours, so these figures may overstate our errors up to twofold."], "members": [{"member": "Ta2Te3 (C2/m)", "note": "Dispersion may matter to its structure, and was left out, so any weakly bound layers or chains may lie too far apart. In r²SCAN its ρλ differs 2.3-fold between directions, so a polycrystal's Hall coefficient can lie far from this mean.", "r²SCAN": -8.11, "PBEsol": -10.5, "LAK": -8.85, "HSE06": -6.65, "r²SCAN with spin–orbit coupling": -13.9}, {"member": "TaTe2 (C2/m)", "note": "Dispersion may matter to its structure, and was left out, so any weakly bound layers or chains may lie too far apart. In HSE06 the program warned of a possible lower state, with a gap or unpaired spins, though true metals can get that warning too. None was searched for. In r²SCAN its bands' parts of the mean Hall coefficient for equal paths nearly cancel, so unequal scattering could change even its sign. In r²SCAN its ρλ differs 4.9-fold between directions, so a polycrystal's Hall coefficient can lie far from this mean.", "r²SCAN": -2.7, "PBEsol": -3.09, "LAK": -2.7, "HSE06": -1.52, "r²SCAN with spin–orbit coupling": 6.03}, {"member": "TaTe4 (P4/mcc)", "note": "Dispersion may matter to its structure, and was left out, so any weakly bound layers or chains may lie too far apart. In r²SCAN its ρλ differs 3-fold between directions, so a polycrystal's Hall coefficient can lie far from this mean.", "r²SCAN": -15.8, "PBEsol": -16.3, "LAK": -15.3, "HSE06": -16.1, "r²SCAN with spin–orbit coupling": -16.3}], "agreement": {"margin": 0.05, "all methods": {"on_each_member's_sign": {"agree": 2, "disagree": 1}, "on_each_pair's_order": {"agree": 3, "disagree": 0}}, "PBEsol against r²SCAN": {"on_each_member's_sign": {"agree": 3, "disagree": 0}, "on_each_pair's_order": {"agree": 3, "disagree": 0}, "mean_difference": -1.09, "mean_absolute_difference_as_percent_of_the_mean_size": 12.3, "mean_absolute_difference_in_changes_between_members_as_percent_of_their_mean_size": 15.3}, "LAK against r²SCAN": {"on_each_member's_sign": {"agree": 3, "disagree": 0}, "on_each_pair's_order": {"agree": 3, "disagree": 0}, "mean_difference": -0.08, "mean_absolute_difference_as_percent_of_the_mean_size": 4.7, "mean_absolute_difference_in_changes_between_members_as_percent_of_their_mean_size": 9.5}, "HSE06 against r²SCAN": {"on_each_member's_sign": {"agree": 3, "disagree": 0}, "on_each_pair's_order": {"agree": 3, "disagree": 0}, "mean_difference": 0.78, "mean_absolute_difference_as_percent_of_the_mean_size": 11.0, "mean_absolute_difference_in_changes_between_members_as_percent_of_their_mean_size": 13.4}, "r²SCAN with spin–orbit coupling against r²SCAN": {"on_each_member's_sign": {"agree": 2, "disagree": 1}, "on_each_pair's_order": {"agree": 3, "disagree": 0}, "mean_difference": 0.813, "mean_absolute_difference_as_percent_of_the_mean_size": 56.4, "mean_absolute_difference_in_changes_between_members_as_percent_of_their_mean_size": 110.8}}}, {"quantity": "the transverse magnetoresistance at 295 K, in 10 T and for a path of 10 nm, in %", "methods_and_checks": ["Plane-wave PAW DFT, on perfect crystals at zero pressure, some of which may really be disordered, or stable only at another pressure or temperature. The main method is r²SCAN. Every method takes the main one's 0 K lattice. The transport is semiclassical, and the scattering isn't calculated: all states are assumed to have equal paths. It's a mean over three axes at right angles, and has no lab check."], "members": [{"member": "Ta2Te3 (C2/m)", "note": "Dispersion may matter to its structure, and was left out, so any weakly bound layers or chains may lie too far apart.", "r²SCAN": 1.5, "PBEsol": 1.6, "LAK": 1.5, "HSE06": 1.5, "r²SCAN with spin–orbit coupling": 1.3}, {"member": "TaTe2 (C2/m)", "note": "Dispersion may matter to its structure, and was left out, so any weakly bound layers or chains may lie too far apart. In HSE06 the program warned of a possible lower state, with a gap or unpaired spins, though true metals can get that warning too. None was searched for.", "r²SCAN": 3.4, "PBEsol": 3.5, "LAK": 3.3, "HSE06": 3.2, "r²SCAN with spin–orbit coupling": 2.8}, {"member": "TaTe4 (P4/mcc)", "note": "Dispersion may matter to its structure, and was left out, so any weakly bound layers or chains may lie too far apart.", "r²SCAN": 1.4, "PBEsol": 1.7, "LAK": 1.4, "HSE06": 1.4, "r²SCAN with spin–orbit coupling": 1.3}], "agreement": {"margin": 0.01, "all methods": {"on_each_member's_sign": {"agree": 3, "disagree": 0}, "on_each_pair's_order": {"agree": 2, "disagree": 1}}, "PBEsol against r²SCAN": {"on_each_member's_sign": {"agree": 3, "disagree": 0}, "on_each_pair's_order": {"agree": 2, "disagree": 1}, "mean_difference": 0.167, "mean_absolute_difference_as_percent_of_the_mean_size": 7.9, "mean_absolute_difference_in_changes_between_members_as_percent_of_their_mean_size": 10.0}, "LAK against r²SCAN": {"on_each_member's_sign": {"agree": 3, "disagree": 0}, "on_each_pair's_order": {"agree": 3, "disagree": 0}, "mean_difference": -0.0333, "mean_absolute_difference_as_percent_of_the_mean_size": 1.6, "mean_absolute_difference_in_changes_between_members_as_percent_of_their_mean_size": 5.0}, "HSE06 against r²SCAN": {"on_each_member's_sign": {"agree": 3, "disagree": 0}, "on_each_pair's_order": {"agree": 3, "disagree": 0}, "mean_difference": -0.0667, "mean_absolute_difference_as_percent_of_the_mean_size": 3.2, "mean_absolute_difference_in_changes_between_members_as_percent_of_their_mean_size": 10.0}, "r²SCAN with spin–orbit coupling against r²SCAN": {"on_each_member's_sign": {"agree": 3, "disagree": 0}, "on_each_pair's_order": {"agree": 2, "disagree": 0, "too_close_to_tell": 1}, "mean_difference": -0.3, "mean_absolute_difference_as_percent_of_the_mean_size": 14.3, "mean_absolute_difference_in_changes_between_members_as_percent_of_their_mean_size": 25.0}}}]}